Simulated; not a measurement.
{"formula": "CdAl4As4Se", "space_group": "R3m", "property": "quasiparticle band gap", "method": {"name": "G₀W₀ from r²SCAN, without phonons or spin–orbit coupling, but for the values that name the coupling", "program": "dft", "known_error": "In our tests on 44 semiconductors without heavy atoms, none an oxide, G₀W₀ from r²SCAN missed the measured band gap by 0.15 eV on average, and was more often too wide."}, "notes": ["For the gap with spin–orbit coupling, each band edge is moved as the coupling moves it in r²SCAN.", "The DFT code gives the quasiparticle levels, and our own scripts extrapolate them in plane waves and k-points and interpolate them onto a denser mesh of k-points.", "Coordinates of k are in the reciprocal axes of the conventional cell."], "caution": "Some of these results are doubtful; see the notes after them.", "values": {"band_gap_eV": 2.62, "gap_type": "direct, or nearly so", "valence_top_at": "Γ", "conduction_bottom_at": "Γ", "least_direct_gap_eV": 2.62, "numerical_error_eV": 0.06, "quasiparticle_weight_at_valence_top": 0.78, "quasiparticle_weight_at_conduction_bottom": 0.8, "gap_between_the_same_states_in_r²SCAN_eV": 2.06, "gap_between_the_same_states_with_bare_exchange_eV": 7.7, "band_gap_with_spin_orbit_eV": 2.53, "least_direct_gap_with_spin_orbit_eV": 2.53}, "structure": {"cell": {"a": 4.05, "c": 50.354}, "sites": [["Cd", "3a", 0, 0, 0], ["Al", "3a", 0, 0, 0.1964], ["Al", "3a", 0, 0, 0.4], ["Al", "3a", 0, 0, 0.5944], ["Al", "3a", 0, 0, 0.7982], ["As", "3a", 0, 0, 0.0512], ["As", "3a", 0, 0, 0.2455], ["As", "3a", 0, 0, 0.4491], ["As", "3a", 0, 0, 0.8473], ["Se", "3a", 0, 0, 0.642]], "relaxed_in": "r²SCAN", "starting_structure": "a calculated one, made by putting other elements into a structure from the Materials Project or the Crystallography Open Database and relaxing it with the learned potential PET-OMat"}, "ground_state": {"method": "r²SCAN", "program": "dft", "energy_above_hull_meV_per_atom": 11, "band_gap_eV": 1.94, "magnetic_order": "none"}, "notes_on_the_results": {"notes": ["Other k-points, in another valley or along a flat band, lie so near an edge in energy that whether the gap is direct is too close to tell. Taken at face value, the conduction band is about as high at the zone-boundary point k = (0, 0.5, 1) as at Γ.", "In r²SCAN the conduction-band bottom is at the zone-boundary point k = (0, 0.5, 1), where G₀W₀'s band is too near its own bottom to tell which is lower.", "In r²SCAN, G₀W₀'s two edge states lie 0.13 eV farther apart than r²SCAN's own band edges.", "On 25 k-points, with the screening and the empty bands cut off at 100 eV, G₀W₀'s gap is an unconverged 2.66 eV. Extrapolating the mesh, from 16 and 25 points, changes that by −0.01 eV. Extrapolating the basis, by runs with harder PAW files and cutoffs of up to 260 eV on a coarser mesh, and by a remainder that is fitted to higher cutoffs in small cells, changes it by −0.02 eV. The numerical error is about ±0.06 eV, mostly from the basis."]}, "run_times": {"this_property": ["G₀W₀@r²SCAN quasiparticle energies with their ground state, 5 runs (10 atoms): from 9 s (4 k-points, 595 bands, 100 eV screening cutoff) to 40 s (25 k-points, 595 bands, 100 eV screening cutoff) on 4 vCPUs (AMD EPYC), summing to 2.2 min.", "G₀W₀@r²SCAN quasiparticle energies with their ground state (10 atoms, 4 k-points, 2,340 bands, 260 eV screening cutoff): 36 s on 16 vCPUs (AMD EPYC).", "r²SCAN single point with band energies (10 atoms, 49 k-points, bands at 2 k-points): 10 s on 4 vCPUs (AMD EPYC).", "r²SCAN+SOC single point with band energies (10 atoms, 49 k-points, with a search for the band edges over many further k-points): 14 s on 16 vCPUs (AMD EPYC).", "Together these used 23 vCPU-minutes."]}}